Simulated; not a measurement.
{"formula": "AgCu2SbS4", "space_group": "I-42m", "property": "point defect", "of": {"defect": "Cu on Ag's site"}, "method": {"name": "r²SCAN supercell at one k-point, searched from several starting structures in PBEsol, corrected for its size, and set against HSE06's band edges", "program": "VASP 6.6.1, with our DFT code for the band edges and the permittivity, and pydefect 0.10.1 for the correction", "known_error": "This sort of defect wasn't checked systematically, but donors' levels deeper than 0.1 eV were 0.4 eV from measured ones on average, and anion vacancies' 0.6 eV; formation energies were 0.5 eV off for Schottky and Frenkel pairs, nearly all in halides, and a like calculation of neutral oxygen vacancies was 0.8 eV off; those tests had no host whose gap r²SCAN closes."}, "notes": ["Charges from +2 to −2 were calculated, in a supercell of 48 atoms whose images lie 10.3 Å apart. There, at one mean-value k-point, away from Γ, VASP relaxed 15 defect structures with PBEsol, and then, with r²SCAN, the best at each charge that the defect held. A relaxation stops, often at its first step in the second functional, once it is predicted to gain under 4 meV more in the first or 8 meV in the second, and that gain is counted. One that runs out of steps may have up to 50 meV left. The size correction (after Kumagai and Oba) uses a static permittivity of 14.9 to 19.5 by axis, from our DFT code's perturbation theory with r²SCAN. That functional gives this crystal next to no gap, so the permittivity is a rough one, from a coarse k-mesh that avoids the points of high symmetry.", "An electron that might trap itself beside it wasn't sought. Only the nearest neighbours are listed, so longer bonds may be left out.", "The values leave out spin–orbit coupling.", "The remaining notes are on the crystal's structure and ground state.", "r²SCAN puts Cu's and Ag's filled d levels too high, so such a compound's gap is typically 0.6 to 1.1 eV too narrow, and can close."], "caution": "Some of these results are doubtful; see the notes after them.", "values": {"stable_charges": null, "transition_levels": null, "formation_energy_with_fermi_level_at_valence_band_top_eV": null, "formation_energy_with_fermi_level_in_mid_gap_eV": null}, "structure": {"cell": {"a": 5.579, "c": 10.71}, "sites": [["Ag", "2a", 0, 0, 0], ["Cu", "4d", 0, 0.5, 0.25], ["Sb", "2b", 0, 0, 0.5], ["S", "8i", 0.2402, 0.2402, 0.3603]], "relaxed_in": "r²SCAN", "starting_structure": "a calculated one from the Alexandria database"}, "ground_state": {"method": "r²SCAN", "program": "our DFT code", "energy_above_hull_meV_per_atom": 18, "magnetic_order": "none"}, "notes_on_the_results": {"notes": ["The band edges are HSE06's, by our DFT code, 0.7 eV apart. Aligned by the mean electrostatic potential, HSE06's valence-band top lies 0.56 eV below r²SCAN's, and its conduction-band bottom 0.14 eV above r²SCAN's, whose gap is 0.00 eV with the supercell's settings. Since its bands meet or nearly do, r²SCAN's edges needn't be the same states as HSE06's, so whatever rests on them is rough. Unless it is said below, a deep level stays put while those edges move, so its depth changes by that edge's shift.", "The defect's levels aren't settled, since not every starting structure settled in the search for a distortion that traps a hole there.", "What follows is what came out all the same, and none of it is settled. The states that are counted give no level in the gap.", "At a charge of 0, it has 4 S at 2.34 Å, where Ag had 4 S at 2.54 Å.", "Formation energy, not settled: 0.09 eV with the Fermi level in mid-gap (0.09 eV at the valence-band top and 0.09 eV at the conduction-band bottom), under the conditions of growth that favour the defect most, with chemical potentials, counted from the elements at 0 K, of −0.57 eV for Cu and −0.22 eV for Ag, in equilibrium with solid AgS₂ (structure by analogy), solid Ag₃SbS₃ from the Materials Project, solid Cu₉Sb₄S₁₂ (structure by analogy) and solid CuS from our own calculations. These energies put the crystal 18 meV per atom above its competing phases of other formulas, which is within the functional's error, so it is taken as level with them, which narrows the chemical potentials' range or fixes them.", "Where Cu has a partly filled d or f shell, its levels are less sure, since r²SCAN misplaces such a shell. Not every starting structure settled in the search for a distortion that traps a hole at a charge of 0, so a lower state at a charge of +1 may have been missed."]}, "run_times": {"this_property": ["Our DFT code, r²SCAN single point (8 atoms, 75 k-points): 9 s on 4 vCPUs (AMD EPYC).", "Our DFT code, HSE06 single point with band energies, 2 runs (8 atoms, 5×5×5 k-mesh): 37 s (bands at 2 k-points) and 1.8 min (bands at 3 k-points) on 16 vCPUs (AMD EPYC).", "Our DFT code, HSE06 single point (8 atoms, 5×5×5 k-mesh): 39 s on 16 vCPUs (AMD EPYC).", "Our DFT code, r²SCAN single point with band energies (8 atoms, 147 k-points, bands at 4 k-points): 6 s on 4 vCPUs (AMD EPYC 9R45).", "Our DFT code, r²SCAN DFPT permittivity and Born charges with their ground state (8 atoms, 75 k-points): 9.4 min on 4 vCPUs (Intel Xeon 6975P-C).", "Our DFT code, r²SCAN DFPT Γ-point phonons with their ground state (8 atoms, 75 k-points): 47 min on 4 vCPUs (Intel Xeon Platinum 8259CL).", "pydefect, finite-size charge corrections, 13 runs: 2 s each on 4 vCPUs, summing to 26 s.", "Its runs, timed or not, include those on the perfect crystal, and any on an element, but not those behind its hull of competing phases."]}}